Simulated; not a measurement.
{"formula": "Fe3Al", "space_group": "I4/mmm", "property": "plasma frequency and Fermi velocity", "method": {"name": "r²SCAN", "program": "The DFT code and BoltzTraP2 26.3.1", "known_error": "In our tests on 28 metals, its plasma frequencies missed the measured ones by 13% in the median and were mostly too high, most of all in the magnets Fe and FeSn, at 1.7 and 2.6 times the measured."}, "notes": ["BoltzTraP2 interpolated the bands from 210 irreducible k-points. The sums over the Fermi surface are at 300 K, without spin–orbit coupling. The plasma frequency is Drude's, unscreened. All electrons are taken to have one mean free path λ, which isn't calculated. Correlations that make electrons heavier are left out.", "These are the figures of the magnetic order that is given, and can change much with that order.", "The remaining notes are on the crystal's structure and ground state.", "r²SCAN puts the magnetic metals Cr, Fe and Co too low in energy beside many of their compounds, so one that has been made can seem unstable, most of all where that element is among its competing phases.", "r²SCAN can give a metal moments that are too large, or that the real one lacks, and can choose the wrong order."], "caution": "The crystal's structure or ground state is in some doubt; see the notes after the results.", "values": {"plasma_frequency_eV": 5.6, "rms_fermi_velocity_1e5_m_per_s": 5.38, "resistivity_times_mean_free_path_1e-16_ohm_m2": 10.5, "lowest_plasma_frequency_eV": 5.58, "highest_plasma_frequency_eV": 5.64, "resistivity_times_mean_free_path_along_best_axis_1e-16_ohm_m2": 9.53, "resistivity_times_mean_free_path_along_worst_axis_1e-16_ohm_m2": 13.1, "spin_polarisation_of_current_percent": 77}, "structure": {"cell": {"a": 3.861, "c": 13.059}, "sites": [["Fe", "4c", 0, 0.5, 0], ["Fe", "4d", 0, 0.5, 0.25], ["Fe", "4e", 0, 0, 0.1265], ["Al", "4e", 0, 0, 0.3725]], "relaxed_in": "r²SCAN", "starting_structure": "a calculated one from the Alexandria database"}, "ground_state": {"method": "r²SCAN", "program": "dft", "energy_above_hull_meV_per_atom": 30, "magnetic_order": "ferromagnetic"}, "notes_on_the_results": {"notes": ["The plasma frequency is 5.58 eV in the ab plane and 5.64 along c, with a root mean square of 5.60.", "The resistivity times λ is 9.53 × 10⁻¹⁶ Ω m² in the ab plane and 13.1 along c, with a harmonic mean of 10.5.", "The mean plasma frequency is 5.27 eV for the majority spin and 1.90 eV for the minority spin, which add in squares. In these sums the two spins have 0.18 and 0.32 states per eV and atom, with root-mean-square velocities of 8.43 and 2.28 × 10⁵ m/s. With one relaxation time, the current's spin polarisation is 77%, in favour of the majority spin.", "The remaining notes are on the crystal's structure and ground state.", "The crystal lies 30 meV per atom above another structure of this formula, one from our own calculations in space group R-3m."]}, "run_times": {"this_property": ["r²SCAN single point with band energies, 3 runs (8 atoms, 972 k-points, spin-polarised): from 13 s (bands at 87 k-points) to 18 s (bands at 320 k-points) on 16 vCPUs (AMD EPYC), summing to 45 s.", "BoltzTraP2, band interpolation and Boltzmann transport, 2 runs (8 atoms, 11 bands): 25 s (87 irreducible k-points) and 26 s (210 irreducible k-points) on 4 vCPUs (AMD EPYC).", "Together these used 15 vCPU-minutes."]}}